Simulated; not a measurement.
{"material": "amorphous SiO₂/largely crystalline HfO₂ with an oxide layer of 50% Dy and 50% Ra", "family": "dipole layers between amorphous silica and largely crystalline hafnia", "design": {"dopant": "Dy", "codopant": "Ra", "share": 50}, "added_cations_1e14_per_cm2": {"Dy": 3.63, "Ra": 3.63}, "method": "Learned potentials made this structure. NEP89 quenched the two films, and PET-MAD relaxed them, and then, with every mass set to 25 u, melted the middle of the stack at 5000 K, held it at 3200 K for 4.5 ps, cooled it to 1400 K in 9 ps and then to 100 K, and relaxed it. r²SCAN in our DFT code at 500 eV (PAW, Γ point, dipole correction) then relaxed it for up to 12 steps, towards 0.12 eV/Å. Atoms tagged 0 stayed where the potentials put them, and those tagged 2 moved as one body. The undoped stacks' and crystalline oxides' values were calculated beforehand in our DFT code, with the same PAW files. A threshold shift is the vacuum step of a blank, which is the same stack with a layer of HfO₂, less this stack's. The learned potential is poor for open 4f shells, so it melted Y in place of Dy, and only the DFT relaxation tells the two apart. There Dy is trivalent, with its 4f electrons held in the core, so their levels are left out of the gap.", "check_against_measurements": "This method missed its check: for six elements, differences between mean shifts were 0.32 V off, where 0.25 was allowed and predicting no change gives 0.44. That supports a large change's direction, and not its size. The other quantities are unchecked. Measured with Dy alone, in other stacks: about −0.25 V from a 1 nm cap, of which an unknown share reached the interface (Van Elshocht et al., Journal of Vacuum Science and Technology B 27, 209, 2009). No measured shift was compared for Ra.", "limits": "There is no silicon channel, gate metal or fixed charge, and the layer was put at the interface by hand. The potentials have no explicit long-range electrostatics. PET-MAD's energies favour large dipoles more than r²SCAN's do, so it probably exaggerates differences between layers. The slab's free faces can set its gap. The melt's height is fixed by an assumed volume for each oxide, which the added thickness mostly repeats.", "note": "This is one small glass. Its step scatters from glass to glass by 0.6 to 1.2 V, depending on the layer, so only the mean of many is a prediction. A state's shares are as our DFT code divides it among the atoms, and another division would give other shares.", "caution": "Some of these results are doubtful; see the notes after them.", "zero_of_the_shifts": "The blank only adds HfO₂ to HfO₂, which should shift nothing, yet its vacuum step lies 0.26 ± 0.05 V from that of the stack with no layer, for an unknown cause. So the zero of these shifts is unsure by about that much, and those from the blank were mostly more negative than the measured ones.", "threshold_shift_of_all_cells_V": {"mean": -0.805, "standard_error": 0.084, "cells": 126, "mean_from_the_stack_with_no_layer": -0.534}, "r2SCAN": {"vacuum_step_hafnia_less_silica_eV": -0.008, "slab_gap_eV": 3.649, "highest_filled_state_shares": {"O": 0.96, "Si": 0.0, "Hf": 0.04, "Ra": 0.0, "Dy": 0.0}, "lowest_empty_state_shares": {"O": 0.59, "Si": 0.09, "Hf": 0.03, "Ra": 0.24, "Dy": 0.06}, "threshold_shift_V": -1.669, "largest_force_left_eV_per_angstrom": 0.739, "dopants": {"Dy": {"effective_coordination_number": 4.9, "oxygen_bond_angstrom": 2.211, "share_of_its_oxygens_on_Si": 0.5, "share_of_its_oxygens_on_Hf": 0.44}, "Ra": {"effective_coordination_number": 5.33, "oxygen_bond_angstrom": 2.804, "share_of_its_oxygens_on_Si": 0.53, "share_of_its_oxygens_on_Hf": 0.47}}, "Si_O_Si_bridges": 43, "oxygens_on_one_Si": 10, "O_O_bonds": 0}, "structure_from_the_learned_potentials": {"cell_angstrom": [10.5, 10.5, 30.0], "elements": "O O O O Si O O Si Si Si O O Si O O O O Si Si O O O O O Si Si O Si O O O O O Si Si Si O Si Si Si Si O O O O O O Si O O O O O O O O O O Si Si Si O O Si O O Si O O O Si O O O Hf O O Hf O O O Hf O O Hf O Hf Hf O O O O Hf Hf Hf O O O Hf Hf O O O O O O O Hf Hf Hf Hf O O Hf Hf O O O O Hf O O Hf Hf O Hf O Hf O O O Hf O O O O O O Hf O O O O O O Ra Ra Dy O O Dy O Dy Dy O O O O Ra O O Ra", "tags": "010010111110011101101110100110101000000001110010011010100001000001101110212112121222212221121112211222222211111112221111121121121212121222221211111111111111111111", "positions_angstrom": [[6.782, 2.084, 7.645], [7.868, 8.56, 11.218], [2.41, 1.189, 8.442], [6.141, 0.869, 5.405], [1.764, 7.722, 11.344], [6.708, 7.78, 6.673], [5.635, 7.47, 12.238], [0.608, 10.481, 11.978], [10.219, 5.604, 9.954], [6.893, 8.517, 12.626], [3.385, 7.81, 10.856], [4.824, 8.987, 5.526], [7.979, 6.825, 7.092], [1.046, 9.009, 15.112], [4.66, 5.669, 10.459], [0.966, 6.546, 10.544], [10.348, 5.186, 8.327], [2.432, 0.477, 9.862], [7.829, 7.512, 9.925], [9.706, 1.882, 8.047], [1.28, 0.976, 10.868], [7.592, 8.035, 13.943], [8.741, 6.224, 10.398], [5.014, 4.557, 7.842], [4.838, 2.106, 10.612], [10.426, 5.354, 6.711], [1.465, 5.712, 6.26], [9.479, 4.055, 12.388], [2.241, 9.428, 9.388], [2.702, 5.34, 8.537], [10.251, 4.322, 10.983], [10.083, 3.88, 6.155], [8.241, 3.04, 12.249], [9.359, 0.531, 8.882], [7.016, 2.098, 6.032], [4.957, 0.007, 6.133], [5.346, 5.989, 5.583], [6.513, 0.741, 8.502], [1.21, 9.049, 8.165], [5.143, 7.518, 6.193], [9.977, 2.309, 6.501], [6.157, 7.512, 9.711], [9.882, 0.365, 12.935], [8.828, 5.316, 13.292], [9.336, 6.486, 6.216], [7.905, 10.429, 8.52], [3.8, 0.811, 10.702], [2.366, 6.455, 7.41], [0.948, 1.643, 6.166], [6.298, 10.058, 12.727], [6.17, 1.323, 9.983], [7.331, 5.355, 7.281], [8.421, 3.592, 15.314], [8.602, 1.874, 5.692], [4.146, 3.339, 9.837], [1.222, 7.476, 7.956], [6.362, 3.542, 5.632], [3.753, 7.246, 7.056], [2.174, 0.802, 6.846], [4.919, 7.235, 10.8], [5.979, 4.816, 6.562], [10.334, 9.829, 8.441], [5.356, 10.391, 7.731], [4.13, 4.898, 9.158], [1.809, 9.721, 6.818], [0.677, 8.967, 11.341], [2.118, 8.962, 13.92], [3.577, 0.885, 6.026], [9.322, 0.788, 10.429], [3.647, 9.204, 14.41], [9.5, 4.663, 14.722], [8.545, 7.534, 8.411], [7.708, 5.512, 22.768], [9.436, 6.846, 20.856], [2.456, 6.631, 23.065], [4.216, 6.707, 18.814], [3.845, 4.158, 18.714], [9.458, 1.379, 23.066], [0.756, 6.862, 18.91], [7.706, 8.038, 22.576], [8.032, 4.169, 18.711], [4.206, 4.047, 24.165], [4.198, 2.791, 22.582], [5.957, 8.004, 24.528], [2.456, 1.382, 23.066], [5.912, 4.22, 17.054], [5.958, 6.63, 23.06], [4.206, 9.296, 24.163], [2.459, 5.197, 24.595], [0.72, 9.612, 18.699], [1.989, 7.613, 12.976], [0.703, 8.037, 22.579], [7.662, 8.181, 20.358], [2.392, 0.423, 19.166], [4.175, 2.998, 20.502], [5.96, 5.196, 24.589], [0.704, 2.788, 22.584], [4.204, 1.572, 19.11], [5.991, 0.326, 19.196], [5.958, 1.38, 23.065], [9.457, 2.752, 24.537], [2.454, 8.004, 24.534], [5.956, 10.444, 24.592], [2.458, 10.446, 24.593], [4.206, 0.265, 22.773], [7.706, 2.788, 22.581], [2.508, 6.861, 20.902], [9.513, 5.541, 19.301], [7.75, 3.009, 20.529], [0.686, 2.976, 20.496], [4.312, 8.179, 20.427], [5.957, 4.127, 20.315], [7.675, 9.558, 18.772], [0.706, 9.293, 24.164], [7.707, 9.292, 24.162], [9.458, 10.442, 24.593], [9.466, 4.191, 20.797], [5.989, 9.381, 20.696], [5.957, 6.868, 20.849], [9.475, 0.335, 19.094], [2.481, 9.348, 20.532], [7.707, 0.263, 22.775], [2.416, 5.503, 19.39], [5.967, 5.339, 18.734], [9.456, 8.001, 24.531], [0.714, 8.298, 20.391], [2.441, 4.166, 20.857], [7.708, 4.046, 24.161], [5.957, 1.656, 20.929], [9.456, 5.195, 24.591], [0.719, 4.37, 18.915], [0.707, 4.044, 24.168], [2.423, 1.647, 20.903], [5.956, 2.755, 24.533], [4.348, 2.168, 14.78], [0.707, 0.261, 22.774], [0.709, 5.51, 22.775], [2.456, 2.755, 24.538], [9.459, 6.629, 23.062], [4.198, 8.04, 22.579], [9.485, 1.633, 20.901], [4.206, 5.514, 22.774], [7.734, 1.594, 19.136], [7.696, 6.695, 18.797], [0.694, 1.636, 18.985], [0.643, 1.424, 15.57], [3.074, 8.422, 16.865], [4.289, 2.394, 16.988], [9.458, 9.341, 20.561], [10.498, 3.697, 13.692], [7.939, 0.955, 11.933], [2.658, 0.754, 17.139], [7.695, 2.562, 17.131], [4.337, 0.61, 13.379], [4.321, 9.543, 18.799], [9.242, 0.855, 17.084], [5.308, 2.335, 12.127], [6.003, 1.174, 17.228], [9.099, 8.166, 15.981], [1.961, 10.391, 13.034], [10.055, 5.703, 15.764], [6.127, 4.289, 13.799]]}, "structure_after_r2SCAN": {"cell_angstrom": [10.5, 10.5, 30.0], "elements": "O O O O Si O O Si Si Si O O Si O O O O Si Si O O O O O Si Si O Si O O O O O Si Si Si O Si Si Si Si O O O O O O Si O O O O O O O O O O Si Si Si O O Si O O Si O O O Si O O O Hf O O Hf O O O Hf O O Hf O Hf Hf O O O O Hf Hf Hf O O O Hf Hf O O O O O O O Hf Hf Hf Hf O O Hf Hf O O O O Hf O O Hf Hf O Hf O Hf O O O Hf O O O O O O Hf O O O O O O Ra Ra Dy O O Dy O Dy Dy O O O O Ra O O Ra", "tags": "010010111110011101101110100110101000000001110010011010100001000001101110212112121222212221121112211222222211111112221111121121121212121222221211111111111111111111", "positions_angstrom": [[6.782, 2.084, 7.645], [7.934, 8.496, 11.179], [2.41, 1.189, 8.442], [6.141, 0.869, 5.405], [1.839, 7.567, 11.234], [6.708, 7.78, 6.673], [5.664, 7.488, 12.166], [0.755, 10.258, 12.012], [10.218, 5.527, 9.971], [6.984, 8.414, 12.601], [3.432, 7.762, 10.71], [4.824, 8.987, 5.526], [7.979, 6.825, 7.092], [1.345, 8.503, 15.05], [4.709, 5.632, 10.444], [1.014, 6.43, 10.437], [10.348, 5.186, 8.327], [2.452, 0.444, 9.851], [7.854, 7.458, 9.911], [9.706, 1.882, 8.047], [1.319, 0.834, 10.922], [7.687, 7.835, 13.866], [8.739, 6.149, 10.373], [5.014, 4.557, 7.842], [4.84, 2.099, 10.617], [10.426, 5.354, 6.711], [1.465, 5.712, 6.26], [9.63, 3.914, 12.517], [2.276, 9.411, 9.346], [2.702, 5.34, 8.537], [10.29, 4.317, 11.082], [10.083, 3.88, 6.155], [8.361, 2.956, 12.278], [9.359, 0.531, 8.882], [7.016, 2.098, 6.032], [4.957, 0.007, 6.133], [5.346, 5.989, 5.583], [6.513, 0.741, 8.502], [1.21, 9.049, 8.165], [5.143, 7.518, 6.193], [9.977, 2.309, 6.501], [6.198, 7.461, 9.652], [10.032, 0.143, 12.946], [9.01, 4.973, 13.702], [9.336, 6.486, 6.216], [7.905, 10.429, 8.52], [3.819, 0.771, 10.667], [2.366, 6.455, 7.41], [0.948, 1.643, 6.166], [6.478, 9.981, 12.734], [6.147, 1.326, 9.955], [7.331, 5.355, 7.281], [8.785, 2.728, 15.17], [8.602, 1.874, 5.692], [4.132, 3.324, 9.825], [1.222, 7.476, 7.956], [6.362, 3.542, 5.632], [3.753, 7.246, 7.056], [2.174, 0.802, 6.846], [4.97, 7.199, 10.748], [5.979, 4.816, 6.562], [10.334, 9.829, 8.441], [5.356, 10.391, 7.731], [4.13, 4.898, 9.158], [1.809, 9.721, 6.818], [0.745, 8.795, 11.281], [2.344, 8.593, 13.822], [3.577, 0.885, 6.026], [9.329, 0.835, 10.412], [3.898, 8.795, 14.172], [9.739, 3.992, 14.894], [8.545, 7.534, 8.411], [8.227, 4.454, 22.434], [9.971, 5.799, 20.411], [2.975, 5.573, 22.731], [4.709, 5.659, 18.484], [4.272, 3.054, 18.412], [9.977, 0.322, 22.732], [1.349, 5.856, 18.533], [8.224, 6.98, 22.242], [8.467, 3.168, 18.374], [4.725, 2.989, 23.831], [4.717, 1.733, 22.248], [6.475, 6.946, 24.194], [2.974, 0.324, 22.732], [6.331, 3.328, 16.768], [6.477, 5.572, 22.726], [4.724, 8.238, 23.829], [2.978, 4.139, 24.261], [1.209, 8.594, 18.433], [2.1, 7.304, 12.817], [1.222, 6.98, 22.245], [8.194, 7.135, 20.026], [2.893, -0.612, 18.909], [4.666, 1.976, 20.204], [6.478, 4.138, 24.255], [1.223, 1.73, 22.25], [4.723, 0.503, 18.883], [6.48, -0.713, 18.927], [6.476, 0.322, 22.731], [9.976, 1.694, 24.203], [2.973, 6.946, 24.2], [6.475, 9.386, 24.258], [2.976, 9.388, 24.259], [4.725, -0.793, 22.439], [8.225, 1.73, 22.247], [3.02, 5.816, 20.582], [10.044, 4.532, 18.742], [8.261, 2.026, 20.209], [1.184, 1.987, 20.163], [4.806, 7.129, 20.085], [6.441, 3.091, 20.003], [8.196, 8.536, 18.457], [1.225, 8.235, 23.83], [8.226, 8.234, 23.828], [9.976, 9.385, 24.259], [9.988, 3.18, 20.337], [6.506, 8.321, 20.383], [6.479, 5.797, 20.494], [9.977, -0.667, 18.844], [2.994, 8.294, 20.24], [8.226, -0.795, 22.441], [2.926, 4.477, 19.053], [6.511, 4.386, 18.474], [9.974, 6.943, 24.197], [1.216, 7.237, 20.058], [2.923, 3.152, 20.553], [8.227, 2.988, 23.828], [6.474, 0.615, 20.633], [9.974, 4.137, 24.257], [1.262, 3.332, 18.516], [1.226, 2.986, 23.834], [2.911, 0.62, 20.596], [6.474, 1.697, 24.199], [4.415, 1.661, 14.705], [1.226, -0.797, 22.44], [1.227, 4.452, 22.441], [2.974, 1.697, 24.204], [9.977, 5.571, 22.728], [4.717, 6.982, 22.245], [10.0, 0.613, 20.591], [4.724, 4.456, 22.44], [8.218, 0.578, 18.859], [8.162, 5.722, 18.426], [1.187, 0.627, 18.664], [1.172, 0.864, 15.647], [3.45, 7.528, 16.551], [4.732, 1.442, 16.822], [9.957, 8.316, 20.278], [10.764, 3.41, 13.653], [8.165, 0.854, 12.08], [3.178, -0.216, 16.93], [8.13, 1.51, 16.858], [4.431, 0.298, 13.178], [4.827, 8.491, 18.497], [9.673, -0.143, 16.832], [5.277, 2.268, 12.136], [6.455, 0.169, 16.94], [9.321, 7.676, 15.852], [2.104, 10.07, 13.011], [10.209, 4.761, 16.186], [6.29, 3.842, 14.055]]}, "notes_on_the_results": {"known_limit": "Where our DFT code holds a lanthanide's 4f shell in the core, it uses pslibrary's PAW files with an added f projector. That projector was set by agreement with VASP, so a repeat in VASP isn't wholly independent. "}, "run_times": ["melt and quench of 2 cells with the learned potential PET-MAD, 64 runs (162 atoms): 3,016 to 5,166 s each on 4 vCPUs (AMD EPYC, Intel Xeon).", "r²SCAN relaxation in our DFT code, 126 runs (162 atoms): 286 to 3,027 s each on 16 vCPUs (AMD EPYC, Intel Xeon).", "HSE06 single point in our DFT code, 4 runs (162 atoms): 567 to 840 s each on 16 vCPUs (AMD EPYC)."]}